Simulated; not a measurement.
{"formula": "MgZn7O8", "space_group": "P3m1", "property": "infrared spectrum", "method": {"name": "r²SCAN, from the harmonic vibrations at Γ and the Born charges", "program": "dft", "known_error": "In our tests of r²SCAN on 200 measured infrared and Raman lines of 41 crystals, half of the frequencies were within 1.6% and nine in ten within 7%, soft ones worst, but no intensity was compared with a measurement."}, "notes": ["By symmetry, the optical modes are 11A1 + 15E, seen in both Raman and infrared spectra; and 4A2, seen in neither.", "Only a few kinds of bond are examined in naming a mode's motion, so it may also stretch others.", "The lines are at their harmonic, transverse frequencies. Stability away from Γ wasn't calculated. Intensities are areas, averaged over directions and for a mole of the formula as it's written. A relative one has the largest as 100, and is null where symmetry forbids the line. Brackets give the direction of the field that is absorbed. Only the main shares of the kinetic energy are given.", "The remaining notes are on the crystal's structure and ground state.", "The gap of an oxide of Zn, Cd, In or tetravalent Sn in r²SCAN is often half the real one."], "values": {"infrared_active_lines": 26, "strongest_line_cm-1": 405, "its_intensity_km_per_mol": 4322, "total_intensity_km_per_mol": 8026, "highest_polar_longitudinal_frequency_cm-1": 604, "lines": [{"frequency_cm-1": 89, "symmetry": "A2", "relative_intensity": null, "raman_active": false, "kinetic_energy": "Zn 85%"}, {"frequency_cm-1": 90, "symmetry": "E (⊥ c)", "relative_intensity": 0, "raman_active": true, "kinetic_energy": "Zn 84%"}, {"frequency_cm-1": 99, "symmetry": "E (⊥ c)", "relative_intensity": 0, "raman_active": true, "kinetic_energy": "Zn 79%, O 16%"}, {"frequency_cm-1": 127, "symmetry": "E (⊥ c)", "relative_intensity": 0, "raman_active": true, "kinetic_energy": "Zn 90%"}, {"frequency_cm-1": 136, "symmetry": "A2", "relative_intensity": null, "raman_active": false, "kinetic_energy": "Zn 90%"}, {"frequency_cm-1": 136, "symmetry": "A1 (∥ c)", "relative_intensity": 0, "raman_active": true, "kinetic_energy": "Zn 84%"}, {"frequency_cm-1": 147, "symmetry": "E (⊥ c)", "relative_intensity": 0, "raman_active": true, "kinetic_energy": "Zn 81%"}, {"frequency_cm-1": 174, "symmetry": "E (⊥ c)", "relative_intensity": 0, "raman_active": true, "kinetic_energy": "Zn 91%"}, {"frequency_cm-1": 202, "symmetry": "A1 (∥ c)", "relative_intensity": 0, "raman_active": true, "kinetic_energy": "Zn 75%"}, {"frequency_cm-1": 234, "symmetry": "A1 (∥ c)", "relative_intensity": 0, "raman_active": true, "kinetic_energy": "Zn 95%"}, {"frequency_cm-1": 243, "symmetry": "E (⊥ c)", "relative_intensity": 0, "raman_active": true, "kinetic_energy": "Zn 95%"}, {"frequency_cm-1": 255, "symmetry": "A1 (∥ c)", "relative_intensity": 0, "raman_active": true, "kinetic_energy": "Zn 99%"}, {"frequency_cm-1": 309, "symmetry": "A1 (∥ c)", "relative_intensity": 4, "raman_active": true, "kinetic_energy": "Zn 43%, Mg 38%, O 19%"}, {"frequency_cm-1": 314, "symmetry": "E (⊥ c)", "relative_intensity": 3, "raman_active": true, "kinetic_energy": "Zn 42%, Mg 36%, O 21%"}, {"frequency_cm-1": 387, "symmetry": "A1 (∥ c)", "relative_intensity": 53, "raman_active": true, "kinetic_energy": "O 78%", "motion": "stretches Zn–O"}, {"frequency_cm-1": 405, "symmetry": "E (⊥ c)", "relative_intensity": 100, "raman_active": true, "kinetic_energy": "O 81%, Zn 17%", "motion": "stretches Zn–O"}, {"frequency_cm-1": 427, "symmetry": "E (⊥ c)", "relative_intensity": 0, "raman_active": true, "kinetic_energy": "O 86%", "motion": "stretches Zn–O"}, {"frequency_cm-1": 432, "symmetry": "A2", "relative_intensity": null, "raman_active": false, "kinetic_energy": "O 85%", "motion": "stretches Zn–O"}, {"frequency_cm-1": 433, "symmetry": "E (⊥ c)", "relative_intensity": 0, "raman_active": true, "kinetic_energy": "O 89%", "motion": "stretches Zn–O"}, {"frequency_cm-1": 458, "symmetry": "E (⊥ c)", "relative_intensity": 5, "raman_active": true, "kinetic_energy": "O 86%", "motion": "stretches Zn–O"}, {"frequency_cm-1": 459, "symmetry": "A1 (∥ c)", "relative_intensity": 5, "raman_active": true, "kinetic_energy": "O 83%", "motion": "stretches Zn–O"}, {"frequency_cm-1": 476, "symmetry": "A2", "relative_intensity": null, "raman_active": false, "kinetic_energy": "O 90%", "motion": "stretches Zn–O"}, {"frequency_cm-1": 487, "symmetry": "E (⊥ c)", "relative_intensity": 0, "raman_active": true, "kinetic_energy": "O 94%", "motion": "stretches Zn–O"}, {"frequency_cm-1": 498, "symmetry": "A1 (∥ c)", "relative_intensity": 1, "raman_active": true, "kinetic_energy": "O 88%", "motion": "stretches Mg–O and Zn–O"}, {"frequency_cm-1": 518, "symmetry": "E (⊥ c)", "relative_intensity": 8, "raman_active": true, "kinetic_energy": "O 79%, Mg 17%"}, {"frequency_cm-1": 536, "symmetry": "A1 (∥ c)", "relative_intensity": 0, "raman_active": true, "kinetic_energy": "O 96%", "motion": "stretches Zn–O"}, {"frequency_cm-1": 542, "symmetry": "A1 (∥ c)", "relative_intensity": 0, "raman_active": true, "kinetic_energy": "O 98%", "motion": "stretches Zn–O"}, {"frequency_cm-1": 547, "symmetry": "E (⊥ c)", "relative_intensity": 3, "raman_active": true, "kinetic_energy": "O 87%", "motion": "stretches Zn–O"}, {"frequency_cm-1": 549, "symmetry": "E (⊥ c)", "relative_intensity": 0, "raman_active": true, "kinetic_energy": "O 93%", "motion": "stretches Zn–O"}, {"frequency_cm-1": 557, "symmetry": "A1 (∥ c)", "relative_intensity": 0, "raman_active": true, "kinetic_energy": "O 89%", "motion": "stretches Mg–O and Zn–O"}]}, "structure": {"cell": {"a": 6.478, "c": 5.199}, "sites": [["Mg", "1a", 0, 0, 0], ["Zn", "1b", "1/3", "2/3", 0.4987], ["Zn", "3d", 0.5007, 0.4993, 0.998], ["Zn", "3d", 0.8332, 0.1668, 0.5005], ["O", "1a", 0, 0, 0.3792], ["O", "1b", "1/3", "2/3", 0.8799], ["O", "3d", 0.5001, 0.4999, 0.3796], ["O", "3d", 0.8342, 0.1658, 0.8809]], "relaxed_in": "r²SCAN", "starting_structure": "a calculated one from the Materials Project"}, "ground_state": {"method": "r²SCAN", "program": "dft", "energy_above_hull_meV_per_atom": 12, "magnetic_order": "none"}, "notes_on_the_results": {"notes": ["The Born charges, as means over directions and each element's atoms, are 1.92 for Mg, 2.08 for Zn and −2.06 for O."]}, "run_times": {"this_property": ["r²SCAN DFPT Γ-point phonons, permittivity and Born charges with their ground state (16 atoms, 150 k-points, further k-points of its own for the field's response): 1.8 min on 16 vCPUs (Intel Xeon)."]}}